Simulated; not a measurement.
{"formula": "C10H8Ag3ClN2O4S2", "space_group": "C2/c", "property": "band gap under pressure", "method": {"name": "r²SCAN+rVV10, from cells of slightly less and more volume with the shape and atoms relaxed, at 0 K", "program": "dft", "known_error": "In our tests of r²SCAN on nine mostly stiff crystals without moments, the gap's dE/d ln V was on average 1.0 eV from the measured one and its dE/dP 7 meV per GPa, though a soft crystal's error per GPa can be many times that."}, "notes": ["Its molecules, chains or layers are only weakly bound to one another, so the modulus, and any slope per GPa, is rough.", "The remaining notes are on the crystal's structure and ground state.", "r²SCAN+rVV10 puts Cu's and Ag's filled d levels too high, so such a compound's gap is typically 0.6 to 1.1 eV too narrow, and can close."], "structure": {"cell": {"a": 9.81, "b": 23.28, "c": 6.771, "beta": 113.69}, "sites": [["Ag", "4e", 0, 0.0551, 0.25], ["Ag", "8f", 0.123, 0.4674, 0.1436], ["C", "8f", -0.0044, 0.2835, 0.5178], ["C", "8f", 0.0748, 0.3361, 0.0404], ["C", "8f", 0.1497, 0.3843, 0.5637], ["C", "8f", 0.1504, 0.2825, 0.6103], ["C", "8f", 0.2291, 0.3332, 0.6348], ["O", "8f", 0.0557, 0.1481, 0.6236], ["O", "8f", 0.1197, 0.0761, 0.8944], ["N", "8f", 0.0002, 0.3855, 0.4829], ["H", "8f", 0.0675, 0.2443, 1.0006], ["H", "8f", 0.1503, 0.166, 0.2958], ["H", "8f", 0.1951, 0.3401, 0.1078], ["H", "8f", 0.2082, 0.2421, 0.6621], ["S", "8f", 0.2383, 0.4493, 0.5556], ["Cl", "4e", 0, 0.8879, 0.25]], "relaxed_in": "r²SCAN+rVV10", "starting_structure": "a measured one from the Crystallography Open Database"}, "values": {"gap_slope_with_pressure_meV_per_GPa": -73.3, "gap_slope_with_log_volume_eV": 1.51, "least_direct_gap_slope_with_log_volume_eV": 1.48, "hydrostatic_bulk_modulus_GPa": 20.6}, "ground_state": {"method": "r²SCAN+rVV10", "program": "dft", "energy_above_hull_meV_per_atom": 508, "band_gap_eV": 2.29, "magnetic_order": "none"}, "notes_on_the_results": {"notes": ["With 2% less and more volume (steps of 0.02 in ln V), and the shape and atoms relaxed, the pressure changes by +0.45 and −0.37 GPa, which is a bulk modulus of 20.6 GPa. Each 1% of volume changes a by 0.23%, b by 0.22% and c by 0.69%, and the angles too.", "The r²SCAN+rVV10 gap changes by −31 meV when squeezed and by +29 meV when stretched, so dE/d ln V is 1.51 eV and dE/dP is −73.3 meV per GPa.", "The least direct gap changes by −30 meV when squeezed and by +29 meV when stretched, so its dE/d ln V is 1.48 eV and its dE/dP is −72.1 meV per GPa.", "The remaining notes are on the crystal's structure and ground state.", "Its volume ends 7% smaller and its cell's c ends 6% shorter than in the measured structure from which it began. The calculation leaves out thermal and zero-point expansion."]}, "run_times": {"this_property": ["r²SCAN+rVV10 relaxation in a fixed cell, 9 runs (60 atoms, 63 k-points): from 45 s (2 steps) to 4.2 min (9 steps) on 16 vCPUs (Intel Xeon), summing to 16 min.", "r²SCAN+rVV10 single point with band energies, 3 runs (60 atoms, bands at 34 k-points): from 24 s (12 k-points) to 41 s (15 k-points) on 16 vCPUs (Intel Xeon), summing to 1.8 min.", "Together these used 4.7 vCPU-hours."]}}